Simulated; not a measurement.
{"formula": "CaCu3Pt4O12", "space_group": "Im-3", "property": "Bader charges", "method": {"name": "r²SCAN, with Bader's analysis of the density", "program": "our DFT code", "known_error": "In our tests on over 100 crystals, our DFT code's and VASP's mean charges of an element differed by 0.01 e in the median, and by about 0.3 e at most, in perchlorates, where our DFT code's match a calculation with all the electrons."}, "notes": ["A Bader charge is not an oxidation state: in a salt it's usually smaller, and in an alloy it also counts how the atoms share the space.", "Our own script averages the atoms' charges, and gives any maximum of the density on a bond between two like atoms of a non-metal or metalloid to those atoms.", "The values leave out spin–orbit coupling.", "The remaining notes are on the crystal's structure and ground state.", "The measured crystal that matches it was made under high pressure, and may be only metastable at normal pressure.", "r²SCAN binds monovalent Cu in oxides too weakly against divalent Cu and the metal, by about 0.1 eV for each Cu atom in our test against measurement. So it makes Cu₂O unstable against CuO and Cu, though the real one is stable.", "A non-collinear magnetic order, of which none was calculated, may be lower.", "r²SCAN can choose the wrong magnetic order, or give one to a crystal that really has none."], "caution": "The crystal's structure or ground state is in some doubt; see the notes after the results.", "values": {"mean_charges_e": {"Ca": 1.64, "Cu": 1.22, "Pt": 1.64, "O": -0.99}, "mean_basin_volumes_Å3": {"Ca": 11.1, "Cu": 9.7, "Pt": 12.2, "O": 10.2}}, "structure": {"cell": {"a": 7.503}, "sites": [["Ca", "2a", 0, 0, 0], ["Cu", "6b", 0, 0.5, 0.5], ["Pt", "8c", 0.25, 0.25, 0.25], ["O", "24g", 0, 0.1687, 0.3062]], "relaxed_in": "r²SCAN", "starting_structure": "a measured one from the Crystallography Open Database"}, "ground_state": {"method": "r²SCAN", "program": "our DFT code", "energy_above_hull_meV_per_atom": 38, "magnetic_order": "antiferromagnetic"}, "notes_on_the_results": {"notes": ["The remaining notes are on the crystal's structure and ground state.", "Without a U, the gap in r²SCAN of a compound with moments on an open d shell can be several times too narrow."]}, "run_times": {"this_property": ["Our DFT code, r²SCAN single point with Bader charges (40 atoms, 108 k-points, spin-polarised): 85 s on 16 vCPUs (AMD EPYC)."]}}